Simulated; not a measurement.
{"formula": "Ni2ZrAl", "space_group": "Fm-3m", "property": "relaxed structure and ground state", "method": {"name": "BLYP", "program": "dft", "in_general": "The crystal is relaxed with density functional theory in a plane-wave PAW code, using BLYP, a GGA functional, with spin. DFT starts from a learned potential's guess (PET-MAD or PET-OMat) where that lies near the starting structure, and from the starting structure too where the guess goes far. A few collinear magnetic orders are tried wherever a moment survives, and the relaxation keeps the starting symmetry unless such an order lowers it. All this is at 0 K, for perfectly ordered crystals, without zero-point energy, spin–orbit coupling, a Hubbard U or long-range dispersion forces."}, "structure": {"cell": {"a": 6.203}, "sites": [["Ni", "8c", 0.25, 0.25, 0.25], ["Zr", "4a", 0, 0, 0], ["Al", "4b", 0.5, 0.5, 0.5]], "relaxed_in": "BLYP", "starting_structure": "a calculated one from the Materials Project", "before_relaxation": {"space_group": "Fm-3m", "cell": {"a": 6.08}, "sites": [["Ni", "8c", 0.25, 0.25, 0.25], ["Zr", "4a", 0, 0, 0], ["Al", "4b", 0.5, 0.5, 0.5]]}}, "values": {"volume_Å3_per_atom": 14.92, "density_g_per_cm3": 6.56, "formation_energy_eV_per_atom": -0.624, "band_gap_eV": 0.0, "magnetic_order": "none"}, "notes_on_the_results": {"notes": ["Relaxed Ni₂ZrAl: space group Fm-3m, 4 atoms in the primitive cell, 14.92 Å³ per atom, 6.56 g/cm³", "Neighbours: Ni has 4 Al at 2.69 Å, 4 Zr at 2.69 Å and 6 Ni at 3.10 Å. Zr has 8 Ni at 2.69 Å and 6 Al at 3.10 Å. Al has 8 Ni at 2.69 Å and 6 Zr at 3.10 Å.", "Formation energy: −0.624 eV per atom, from ferromagnetic fcc Ni (space group Fm-3m), hcp Zr (space group P6_3/mmc) and fcc Al (space group Fm-3m).", "Magnetism: no moments. No lower state came from starting with parallel or opposed spins.", "Band gap (BLYP): none, so it is a metal. The density of states at the Fermi level, averaged over about 0.1 eV, is 0.85 per eV per atom."]}, "run_times": {"this_calculation": ["BLYP single point, 15 runs: from 3 s (4 atoms, 8×8×8 k-mesh, spin-polarised, light settings) to 6 s (8 atoms, 256 k-points, spin-polarised, light settings) on 4 vCPUs (AMD EPYC), summing to 66 s.", "BLYP relaxation, 2 runs (4 atoms): 4 s (9×9×9 k-mesh, 6 steps) and 7 s (15×15×15 k-mesh, 4 steps) on 4 vCPUs (AMD EPYC).", "BLYP single point with band energies (4 atoms, 9×9×9 k-mesh, bands at 132 k-points): 4 s on 4 vCPUs (AMD EPYC).", "Together these used 5.4 vCPU-minutes."]}}